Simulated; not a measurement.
{"formula": "SiC", "space_group": "P6_3mc", "property": "point defect", "of": {"defect": "B on C's site", "site": ["C", "2a", 0, 0, 0.1719]}, "method": {"name": "HSE06 supercell at one k-point, with the atoms held where r²SCAN left them after a search in PBEsol, and corrected for its size", "program": "VASP 6.6.1, with our DFT code for the band gap and the permittivities, and pydefect 0.10.1 for the correction", "known_error": "Only two deep acceptors' levels were checked, which were 0.06 and 0.13 eV deeper than measured."}, "notes": ["Only the nearest neighbours are listed, so longer bonds may be left out.", "The remaining notes are on the crystal's structure and ground state.", "The gap in r²SCAN is typically 20 to 30% too narrow, by our tests."], "caution": "Some of these results are doubtful; see the notes after them.", "structure": {"cell": {"a": 3.078, "c": 40.289}, "sites": [["Si", "2a", 0, 0, 0], ["Si", "2a", 0, 0, 0.125], ["Si", "2a", 0, 0, 0.2501], ["Si", "2b", "1/3", "2/3", 0.0625], ["Si", "2b", "1/3", "2/3", 0.3125], ["Si", "2b", "1/3", "2/3", 0.4376], ["Si", "2b", "1/3", "2/3", 0.6876], ["Si", "2b", "1/3", "2/3", 0.8751], ["C", "2a", 0, 0, 0.0469], ["C", "2a", 0, 0, 0.1719], ["C", "2a", 0, 0, 0.297], ["C", "2b", "1/3", "2/3", 0.1095], ["C", "2b", "1/3", "2/3", 0.3594], ["C", "2b", "1/3", "2/3", 0.4844], ["C", "2b", "1/3", "2/3", 0.7346], ["C", "2b", "1/3", "2/3", 0.9221]], "relaxed_in": "r²SCAN", "starting_structure": "a calculated one from the Materials Project"}, "values": {"host_band_gap_eV": 2.87, "stable_charges": [1, 0, -1], "transition_levels": [{"charges": "+1/0", "above_valence_band_eV": 0.01, "below_conduction_band_eV": 2.86}, {"charges": "0/-1", "above_valence_band_eV": 0.85, "below_conduction_band_eV": 2.02}]}, "measured": ["Measured on SiC (4H, P63mc): defect level above the valence band 280 meV, or 0.28 eV (for B, acceptor, hexagonal site).", "Measured on SiC (phase not stated): defect level above the valence band 0.4 eV (for B, acceptor, thermal activation energy at low concentration).", "Measured on SiC (6H, P63mc): defect level above the valence band 0.35 eV (for B, acceptor).", "Measured on SiC (phase not stated): defect level above the valence band 0.3 eV (for B, acceptor, approximate).", "Measured on SiC (phase not stated): defect level above the valence band 0.3 eV (for B, acceptor).", "Measured on SiC (phase not stated): defect level above the valence band 0.35 eV (for B, shallow boron acceptor)."], "ground_state": {"method": "r²SCAN", "program": "our DFT code", "energy_above_hull_meV_per_atom": 0, "magnetic_order": "none"}, "notes_on_the_results": {"notes": ["Charges from +1 to −1 were calculated, in a supercell of 288 atoms whose images lie 9.2 Å apart. There, at one mean-value k-point, away from Γ, VASP relaxed ten defect structures with PBEsol, and then, with r²SCAN, the best at each charge that the defect held. A relaxation stops, often at its first step in the second functional, once it is predicted to gain under 4 meV more in the first or 8 meV in the second, and that gain is counted. One that runs out of steps may have up to 50 meV left. The size correction (after Kumagai and Oba) uses a static permittivity of 9.8 to 10.3 by axis. Of three sites it is on the one that is lowest at a charge of −1, by 0.06 and 0.06 eV in PBEsol. Its other charges were started only there, and on another site its levels may differ. Of the eight sites that C has, only three were calculated.", "VASP then ran HSE06 on four of the defect's structures and on the perfect cell, with the atoms held. Those are the states that were stable in r²SCAN or might become so, and the hybrid hasn't tested any other charge. The valence-band top is the perfect cell's highest level, moved by r²SCAN's step from its k-point to the true top, and the gap of 2.9 eV is HSE06's by our DFT code.", "As the Fermi level rises through the gap, the defect's charge goes from +1 to 0, then −1. (+1/0) lies 0.01 eV above the valence-band top and 2.86 eV below the conduction-band bottom. (0/−1) lies 0.85 eV above the valence-band top and 2.02 eV below the conduction-band bottom.", "Counting from the valence-band top, the study from r²SCAN's energies, in the same gap, has (+1/0) at 0.47 eV; (0/−1) at 1.02 eV.", "At a charge of −1, it has 4 Si at 1.90 Å, where C had 4 Si at 1.89 Å. At a charge of 0, with one unpaired electron and 31% of the atoms' spin on one B, it has 4 Si at 1.92 to 1.99 Å, where C had 4 Si at 1.89 Å. At a charge of +1, it has 4 Si at 1.93 to 2.03 Å, where C had 4 Si at 1.89 Å.", "At a charge of +1, HSE06 leaves a force of 0.9 eV/Å, net of any in the perfect cell, on an atom, so that state might gain up to some tenths of an eV by relaxing.", "The level (+1/0) lies so near the valence-band top that the charge +1 may not be stable. HSE06 often makes so wide a gap too narrow, by a few tenths of an eV or, in the widest, by over 2 eV, so levels may lie further from one edge or both than is given, and one just inside the true gap may be missed.", "The remaining notes are on the crystal's structure and ground state.", "One structure of this formula that might lie lower, SiC (a second form in space group R3m, with 98 atoms in its primitive cell), went uncalculated, so the energy above the hull may be too low."]}, "run_times": {"this_property": ["Our DFT code, r²SCAN single point (32 atoms, 64 k-points): 8 s on 4 vCPUs (AMD EPYC).", "Our DFT code, HSE06 single point (32 atoms, 64 k-points): 62 s on 16 vCPUs (AMD EPYC).", "Our DFT code, r²SCAN single point with band energies (32 atoms, 100 k-points, bands at 4 k-points): 11 s on 4 vCPUs (AMD EPYC).", "Our DFT code, r²SCAN DFPT Γ-point phonons, permittivity and Born charges with their ground state (32 atoms, 64 k-points, further k-points of its own for the field's response): 94 s on 16 vCPUs (AMD EPYC).", "pydefect, finite-size charge corrections, 19 runs: 3 to 9 s each on 4 vCPUs, summing to 1.7 min.", "Its runs, timed or not, include those on the perfect crystal, and the semilocal search for the defect's structures."]}}